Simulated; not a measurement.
{"formula": "Ca3Ga2Ge2", "space_group": "Immm", "property": "optical response and colour of a metal", "method": {"name": "r²SCAN", "program": "dft", "known_error": "In our tests on 21 metals, its reflectance near 633 nm missed the measured one by 4 percentage points in the median, but by 19 to 28 in copper, TiN and AuAl₂, and in an earlier test by 38 in VN."}, "notes": ["The spectrum is that of independent particles, without local fields or spin–orbit coupling. The free electrons' damping isn't calculated, but taken as 0.1 eV. The transitions between bands are smeared by 0.1 eV, and their lifetimes, which would smooth peaks and dips, are left out.", "A reflectance is a flat surface's at normal incidence, and the colour is that of its mirror reflection in daylight. They and ε are means over polarisations. The film is free-standing and has that mean ε, and the sunlight is AM1.5G. The sphere is far smaller than the wavelength, and a value for a range is a mean over photon energy.", "The lowest plasmon is taken as the first energy at which ε₁ rises through zero with an ε₂ under 2, or under 5 if that zero is sharp. The strongest peak of energy loss can lie far higher."], "structure": {"cell": {"a": 4.078, "b": 4.516, "c": 18.233}, "sites": [["Ca", "2a", 0, 0, 0], ["Ca", "4j", 0.5, 0, 0.1837], ["Ga", "4i", 0, 0, 0.434], ["Ge", "4j", 0.5, 0, 0.3554]], "relaxed_in": "r²SCAN", "starting_structure": "a calculated one from the Alexandria database"}, "values": {"unscreened_plasma_energy_of_free_electrons_eV": 2.73, "least_unscreened_plasma_energy_over_polarisations_eV": 1.25, "polarisation_of_plasmon_and_onset": "along a", "lowest_plasmon_eV": 0.74, "interband_onset_eV": 0.7, "width_of_clear_window_above_plasmon_eV": 0.0, "reflectance_percent": {"450 nm": 47, "550 nm": 44, "633 nm": 41, "650 nm": 40}, "permittivity_at_633_nm": {"ε1": 13, "ε2": 12}, "interband_ε2": {"0.5 eV": 5.4, "0.75 eV": 4.7, "1 eV": 10, "1.25 eV": 13, "1.5 eV": 8.6, "2 eV": 13, "3 eV": 16, "5 eV": 7.3}, "colour_CIELAB": {"L*": 72, "a*": 0, "b*": -4, "C*": 4}, "sunlight_absorbed_by_an_opaque_piece_percent": 57, "daylight_through_a_10_nm_film_percent": 27, "width_of_hyperbolic_range_eV": 0.63, "absorption_of_a_small_sphere_in_water_um2_per_um3": {"400 to 700 nm": 10, "700 to 1350 nm": 5.7}, "mean_interband_ε2_from_800_to_2500_nm": 8.7}, "ground_state": {"method": "r²SCAN", "program": "dft", "energy_above_hull_meV_per_atom": 0, "magnetic_order": "none"}, "notes_on_the_results": {"notes": ["The free electrons' plasma energy is 2.73 eV (3.3 along a, 3.2 along b and 1.3 along c). The plasmon is given for light polarised along a, where the crystal conducts best. With the transitions between bands, the lowest plasmon lies at 0.74 eV, where that polarisation's ε₁ rises through zero and ε₂, with the free electrons' part, is 3.7. With such a loss a zero counts only if its width is under a fifth of its energy, and this one's width is 0.13 eV, which depends on the assumed damping. By axis, the lowest plasmons are: 0.74 eV along a, none under 8 eV (a zero at 1.11 eV is too damped) along b and none under 8 eV (a zero at 0.23 eV is too damped) along c.", "Up to 8 eV, the mean ε₂ of the transitions between bands has local peaks of 14 at 1.2 eV and 18 at 2.6 eV. For light polarised along a, the ε₂ of the transitions between bands first reaches 1 at 0.70 eV. It is over 1 at the plasmon, so no clear window, in which it would stay under 1, opens there.", "At 633 nm, by axis, ε is 16 + 19i along a, 10 + 5.3i along b and 14 + 13i along c. Depending on the polarisation, it reflects 48% along a, 31% along b and 42% along c, a contrast of 17 points.", "Between 0.5 and 5 eV, a small sphere of it in water absorbs with its most prominent peak at 1.00 eV, where its cross-section for each volume is 10 μm² per μm³ and ε is −2.7 + 3.7i for the polarisation that absorbs most. By 5 eV that cross-section has risen further, to 72. The sphere's plasmon needs ε₁ near −3.5 and a small ε₂.", "From 0.3 eV, the lowest energy that is looked at, to 0.93 eV the crystal is hyperbolic: ε₁ is negative for one polarisation and positive for another, and in both larger in size than ε₂. The loss matters least at 0.42 eV, where ε is −40 + 14i along a, −34 + 25i along b and 19 + 2.7i along c. Its upper end is set by the negative ε₁, and just beyond it ε is −4.4 + 4.4i along b."]}, "run_times": {"this_property": ["r²SCAN single point with independent-particle optics (7 atoms, 392 k-points, 63 empty bands, k·p interpolation between the k-points): 16 min on 4 vCPUs (AMD EPYC)."]}}